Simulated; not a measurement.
{"formula": "Ba5Mg4Zn4", "space_group": "I4/m", "property": "plasma frequency and Fermi velocity", "method": {"name": "r²SCAN", "program": "The DFT code and BoltzTraP2 26.3.1", "known_error": "In our tests on 28 metals, its plasma frequencies missed the measured ones by 13% in the median and were mostly too high, most of all in the magnets Fe and FeSn, at 1.7 and 2.6 times the measured."}, "notes": ["BoltzTraP2 interpolated the bands from 527 irreducible k-points. The sums over the Fermi surface are at 300 K, without spin–orbit coupling. The plasma frequency is Drude's, unscreened. All electrons are taken to have one mean free path λ, which isn't calculated. Correlations that make electrons heavier are left out."], "values": {"plasma_frequency_eV": 2.29, "rms_fermi_velocity_1e5_m_per_s": 2.89, "resistivity_times_mean_free_path_1e-16_ohm_m2": 29.6, "lowest_plasma_frequency_eV": 1.8, "highest_plasma_frequency_eV": 3.03, "resistivity_times_mean_free_path_along_best_axis_1e-16_ohm_m2": 17.3, "resistivity_times_mean_free_path_along_worst_axis_1e-16_ohm_m2": 45.9}, "structure": {"cell": {"a": 13.129, "c": 4.903}, "sites": [["Ba", "2a", 0, 0, 0], ["Ba", "8h", 0.2898, 0.3666, 0], ["Mg", "8h", 0.098, 0.5649, 0], ["Zn", "8h", 0.0484, 0.2781, 0]], "relaxed_in": "r²SCAN", "starting_structure": "a calculated one from the Alexandria database"}, "ground_state": {"method": "r²SCAN", "program": "dft", "energy_above_hull_meV_per_atom": 30, "magnetic_order": "none"}, "notes_on_the_results": {"notes": ["The plasma frequency is 1.80 eV in the ab plane and 3.03 along c, with a root mean square of 2.29. On their own k-mesh, these sums have 0.78 states per eV and atom at the Fermi level.", "The resistivity times λ is 45.9 × 10⁻¹⁶ Ω m² in the ab plane and 17.3 along c, with a harmonic mean of 29.6."]}, "run_times": {"this_property": ["r²SCAN single point with band energies, 7 runs (13 atoms, 135 k-points): from 10 s (bands at 31 k-points) to 38 s (bands at 527 k-points) on 16 vCPUs (AMD EPYC), summing to 3.0 min.", "BoltzTraP2, band interpolation and Boltzmann transport, 4 runs (13 atoms, 8 bands): from 2 s (31 irreducible k-points) to 4 s (527 irreducible k-points) on 4 vCPUs (AMD EPYC), summing to 11 s.", "Together these used 49 vCPU-minutes."]}}